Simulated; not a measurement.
{"case": "Bi in place of Si at the interface of NiSi(010) on Si(001)", "method": "The results below are calculated by density functional theory, and not measured. Each follows the name of its functional. The learned potential PET-MAD relaxed 207 starting structures. From its lowest and displacements of the best, r²SCAN in our DFT code (PAW, 500 eV, Gaussian smearing of 0.1 eV) relaxed 22 to 0.02 eV/Å on a shifted 3×3 k-mesh, and gave the listed sites' values on 6×6. The slab has a dipole correction. Its two ends are held, at the distance that PET-MAD's relaxation or else the clean cell gave, unless r²SCAN's stress across it was over 0.3 GPa and so reset that. HSE06, also in our DFT code, ran on the whole cell at r²SCAN's structures. Its value is its difference from r²SCAN on 4×4, added to r²SCAN's. Taking that on 3×3 instead moves the energies and shifts that are given by up to 0.02 eV. For 2 of HSE06's sites our DFT code warned that a state with a gap or unpaired electrons might lie lower, which wasn't pursued. Band edges are the bulk crystal's in the same functional, placed in the cell by the potential at its atoms. For the lower density, only each region's lowest site, and any undistorted rival of a distorted one, were relaxed again by r²SCAN in a wider cell, with spin where they had it and values on 3×3. The meshes leave a change of under about 0.03 eV between the densities unresolved. A site has spin only where a moment is given. Nothing has spin–orbit coupling.", "check_against_measurements": "This method failed its check against measurements: r²SCAN missed 14 segregation and partition energies at silicides and germanides by 0.46 eV (root mean square), against 0.28 eV for guessing zero, though nearly all of those rest on one study each and about half weren't at equilibrium. Its shifts at the lowest site missed 22 measured changes in the effective barrier, mostly at unknown densities of dopant, by 0.26 eV, against 0.29 eV for guessing no change, and had the right sign for only 11 of the 15 that were 0.1 eV or more. No measurement tested the segregation energy from the semiconductor's interior, which site is lowest, the barriers themselves, or any value in HSE06 or at the lower density.", "numerical_checks": "In 24 cases at contacts, r²SCAN single points in VASP came within 0.08 eV of our DFT code's for one segregation energy each and any shift, and a finer k-mesh moved those by up to 0.04 eV. A longer search found no lower site for that energy but for a form of Se in Si that only a dense sheet can take. A slab thinner by a fifth moved four dopants' energies at one contact by up to 0.07 eV from the semiconductor's interior and 0.13 eV from the metal's.", "limits": "This is one ordered interface at 0 K, with one dopant atom in each cell. It has no steps, dislocations, vacancies, clusters or second phases, which can dominate a real sample, and nothing tests whether so much of the dopant would dissolve.", "interface": "Calculated figures here are r²SCAN's, unless another method is named. NiSi (MnP type, space group Pnma, with a = 5.11, b = 3.35 and c = 5.57 Å before straining) is laid with its (010) face on Si(001), and its [0 0 1] direction along the semiconductor's [1 0 0]. The semiconductor has r²SCAN's own lattice, and the contact is strained to fit it, by −2.2% along that direction and +6.6% across it. This orientation was picked because it fits a small cell, and needn't be the one in which a real film grows. The Si ends in a plane of 4 Si. The next plane has 2 Si, and the one over it 4 Ni and 4 Si. At the interface, 2 Si lie off the contact's own sites, and are counted with it. The bonds from the semiconductor to the contact, up to 1.2 times the sum of the covalent radii, are 6 Si–Ni of 2.38 to 2.42 Å and 4 Si–Si of 2.37 to 2.39 Å. The slab has 29 Å of the semiconductor under 16 Å of the contact. The contact's far face is held on the strained crystal's sites, and is bare. Hydrogen closes every bond of the semiconductor's far face. The learned potential PET-MAD searched over where each crystal ends and how the two lie, with single atoms of Ni and Si added or removed, and r²SCAN relaxed 10 of its lowest structures. The lowest of those was taken. Short anneals with that potential then found no lower arrangement of the same atoms. The search may have missed a lower structure, and kept only abrupt ones, so any mixing or further reaction of the two crystals is left out. The structure wasn't compared with a measured one.", "definitions": "The segregation energy is that of the cell with Bi on the lowest site found at the interface, less that with it on the lowest found in one side's interior, both in place of Si. It is negative where the dopant prefers the interface, which reaches from about 3.8 Å under the boundary to 4.1 Å over it. The boundary is the height at which Si, below, meets NiSi. The energies in sites count from that lowest site at the interface. Every cell is neutral and has one dopant, so in an interior too the dopants form a sheet. Its carriers can pass to the other side, 1 to 2 nm away, so that reference isn't a bulk crystal's at a set Fermi level. The shift is the doped cell's barrier for electrons less the clean cell's, from the electrostatic potential at the deep atoms of each side, so that it includes any band bending in the first 1 to 2 nm. The barrier for holes changes by as much the other way. A barrier lies between the Fermi level and a band edge of bulk Si, and is negative where the Fermi level is in that band. Bi was also tried in place of Ni or as an interstitial, with DFT only where the potential put that near the lowest. Sites that replace different atoms are compared at the chemical potentials that the crystals Si and NiSi set.", "warnings": ["Some of these results are doubtful; see the notes after them."], "dopant_density_in_1e14_per_cm2": 1.69, "segregation_energy_eV": {"from the interior of Si": {"r2SCAN": -0.88, "HSE06": -0.94}, "from the interior of NiSi": {"r2SCAN": -1.69, "HSE06": -1.59}}, "electron_barrier_shift_eV": {"r2SCAN": -0.18, "HSE06": -0.23}, "lowest_site_at_the_interface": {"relaxed_in": "r2SCAN", "place": "the first atomic layer of Si", "sort": "in place of Si", "height_over_the_boundary_A": -0.5, "neighbours": "3 Si at 2.64 to 2.66 Å and 1 Ni at 2.68 Å", "replaces_atom": 81}, "partition_energy_eV": {"inside NiSi less inside Si": {"r2SCAN": 0.82, "HSE06": 0.65}}, "barriers_eV": {"r2SCAN": {"clean": {"for electrons": 0.51, "for holes": 0.27}, "doped": {"for electrons": 0.33, "for holes": 0.45}}, "HSE06": {"clean": {"for electrons": 0.69, "for holes": 0.46}, "doped": {"for electrons": 0.46, "for holes": 0.69}}}, "at_a_lower_density_in_r2SCAN": {"dopant_density_in_1e14_per_cm2": 0.84, "segregation_energy_eV": {"from the interior of Si": -0.88, "from the interior of NiSi": -1.77}, "electron_barrier_shift_eV": -0.11, "neighbours_at_the_interface": "3 Si at 2.66 Å and 1 Ni at 2.68 Å"}, "sites": [{"relaxed_in": "r2SCAN", "place": "the interior of Si", "sort": "in place of Si", "height_over_the_boundary_A": -15.3, "neighbours": "4 Si at 2.64 Å", "replaces_atom": 43, "counts_as_the_interface": false, "energy_eV": {"r2SCAN": 0.88, "HSE06": 0.94}, "raises_the_upper_ends_levels_against_the_lowers_by_eV": {"r2SCAN": 0.59}}, {"relaxed_in": "r2SCAN", "place": "the seventh atomic layer of Si", "sort": "in place of Si", "height_over_the_boundary_A": -8.5, "neighbours": "4 Si at 2.63 to 2.64 Å", "replaces_atom": 57, "counts_as_the_interface": false, "energy_eV": {"r2SCAN": 0.79}, "raises_the_upper_ends_levels_against_the_lowers_by_eV": {"r2SCAN": 0.53}}, {"relaxed_in": "r2SCAN", "place": "the third atomic layer of Si", "sort": "in place of Si", "height_over_the_boundary_A": -3.0, "neighbours": "4 Si at 2.62 to 2.67 Å", "replaces_atom": 84, "counts_as_the_interface": true, "energy_eV": {"r2SCAN": 0.38, "HSE06": 0.36}, "electron_barrier_shift_eV": {"r2SCAN": -0.46, "HSE06": -0.57}}, {"relaxed_in": "r2SCAN", "place": "the second atomic layer of Si", "sort": "in place of Si", "height_over_the_boundary_A": -1.7, "neighbours": "4 Si at 2.62 to 2.74 Å", "replaces_atom": 80, "counts_as_the_interface": true, "energy_eV": {"r2SCAN": 0.23}, "electron_barrier_shift_eV": {"r2SCAN": -0.26}}, {"relaxed_in": "r2SCAN", "place": "the second atomic layer of Si", "sort": "in place of Si", "height_over_the_boundary_A": -1.7, "neighbours": "4 Si at 2.63 to 2.70 Å", "replaces_atom": 85, "counts_as_the_interface": true, "energy_eV": {"r2SCAN": 0.24}, "electron_barrier_shift_eV": {"r2SCAN": -0.34}}, {"relaxed_in": "r2SCAN", "place": "the first atomic layer of Si", "sort": "in place of Si", "height_over_the_boundary_A": -0.6, "neighbours": "3 Si at 2.64 to 2.69 Å and 2 Ni at 2.70 to 2.79 Å", "replaces_atom": 86, "counts_as_the_interface": true, "energy_eV": {"r2SCAN": 0.37}, "electron_barrier_shift_eV": {"r2SCAN": -0.2}}, {"relaxed_in": "r2SCAN", "place": "the first atomic layer of Si", "sort": "in place of Si", "height_over_the_boundary_A": -0.5, "neighbours": "3 Si at 2.64 to 2.66 Å and 1 Ni at 2.68 Å", "replaces_atom": 81, "counts_as_the_interface": true, "energy_eV": {"r2SCAN": 0.0, "HSE06": 0.0}, "electron_barrier_shift_eV": {"r2SCAN": -0.18, "HSE06": -0.23}}, {"relaxed_in": "r2SCAN", "place": "the interior of NiSi", "sort": "in place of Si", "height_over_the_boundary_A": 8.1, "neighbours": "6 Ni at 2.51 to 2.59 Å and 2 Si at 2.91 Å", "replaces_atom": 138, "counts_as_the_interface": false, "energy_eV": {"r2SCAN": 1.69, "HSE06": 1.59}}, {"relaxed_in": "r2SCAN", "place": "the interior of NiSi", "sort": "in place of Si", "height_over_the_boundary_A": 8.1, "neighbours": "6 Ni at 2.51 to 2.60 Å and 2 Si at 2.91 to 2.92 Å", "replaces_atom": 135, "counts_as_the_interface": false, "energy_eV": {"r2SCAN": 1.7}}], "change_in_an_electrons_potential_energy": {"about": "In r²SCAN, with the dopant on that lowest site: the median over the other atoms in slices of 4 Å, against the deep atoms of Si.", "height_over_the_boundary_A": [-29, -26, -22, -18, -14, -10, -6, -2, 2, 6, 10, 14, 16], "eV": [0.0, 0.0, 0.0, 0.0, 0.0, 0.0, -0.02, -0.04, 0.16, 0.18, 0.18, 0.18, 0.18]}, "structures": {"about": "Cartesian positions in Å, both relaxed in r²SCAN. The doped one has the lowest site at the interface, and began from PET-MAD's relaxed structure. Atoms count from 1.", "cell": [[7.6993, 0.0, 0.0], [0.0, 7.6993, 0.0], [0.0, 0.0, 59.3897]], "boundary_z": 36.74, "held_atoms": [1, 2, 9, 10, 17, 18, 25, 26, 33, 34, 35, 36, 37, 38, 39, 40, 147, 148, 149, 150, 151, 152, 153, 154, 171, 172, 173, 174, 175, 176, 177, 178], "clean": ["Si 3.556 3.858 7.799", "Si 3.904 5.784 9.083", "Si 5.825 1.932 10.444", "Si 5.786 3.856 11.804", "Si 0.011 0.006 13.166", "Si 0.012 1.930 14.528", "Si 1.937 5.778 15.891", "Si 1.935 0.003 17.253", "Si 3.557 0.009 7.796", "Si 3.905 1.933 9.083", "Si 5.825 5.782 10.444", "Si 5.786 0.007 11.805", "Si 0.011 3.855 13.166", "Si 0.012 5.779 14.528", "Si 1.937 1.929 15.890", "Si 1.935 3.853 17.253", "Si 7.407 3.858 7.796", "Si 0.055 5.782 9.083", "Si 1.975 1.932 10.444", "Si 1.937 3.856 11.805", "Si 3.861 0.006 13.166", "Si 3.862 1.930 14.528", "Si 5.786 5.778 15.890", "Si 5.784 0.003 17.253", "Si 7.406 0.008 7.799", "Si 0.055 1.934 9.083", "Si 1.975 5.782 10.444", "Si 1.936 0.007 11.805", "Si 3.861 3.855 13.166", "Si 3.862 5.780 14.528", "Si 5.786 1.929 15.891", "Si 5.784 3.853 17.253", "H 2.082 3.857 7.602", "H 4.118 3.859 6.424", "H 2.084 0.009 7.591", "H 4.127 0.008 6.425", "H 0.279 3.859 6.425", "H 5.935 3.858 7.588", "H 5.932 0.008 7.600", "H 0.270 0.008 6.425", "Si 3.859 3.852 18.615", "Si 3.857 5.776 19.977", "Si 5.782 1.925 21.340", "Si 5.781 3.850 22.701", "Si 0.006 -0.002 24.063", "Si 0.001 1.922 25.426", "Si 1.928 5.769 26.794", "Si 1.928 0.003 28.147", "Si 3.855 3.844 29.509", "Si 3.859 0.002 18.615", "Si 3.858 1.926 19.977", "Si 5.782 5.775 21.338", "Si 5.780 -0.001 22.702", "Si 0.005 3.848 24.064", "Si 0.007 5.772 25.425", "Si 1.929 1.922 26.781", "Si 1.926 3.838 28.152", "Si 3.848 -0.007 29.513", "Si 0.009 3.852 18.615", "Si 0.008 5.776 19.977", "Si 1.932 1.925 21.338", "Si 1.931 3.848 22.702", "Si 3.855 -0.002 24.064", "Si 3.857 1.923 25.425", "Si 5.779 5.772 26.781", "Si 5.776 7.688 28.152", "Si -0.002 3.842 29.513", "Si 0.010 0.002 18.615", "Si 0.008 1.926 19.977", "Si 1.932 5.774 21.340", "Si 1.931 0.001 22.701", "Si 3.856 3.848 24.063", "Si 3.851 5.772 25.426", "Si 5.778 1.919 26.794", "Si 5.778 3.852 28.147", "Si 0.005 -0.005 29.509", "Si 3.829 5.765 30.875", "Si 5.771 1.904 32.279", "Si 5.777 3.892 33.576", "Si 0.016 0.007 34.948", "Si 7.343 1.905 36.366", "Si 3.870 1.921 30.871", "Si 5.776 5.771 32.189", "Si 5.762 7.633 33.616", "Si 7.671 3.826 34.983", "Si 0.278 5.784 36.328", "Ni 5.711 1.511 38.063", "Ni 5.641 5.404 40.013", "Ni 7.067 2.993 39.952", "Ni 7.149 6.713 38.418", "Si 4.907 7.123 38.496", "Si 7.265 0.743 39.878", "Si 0.269 5.192 39.936", "Si 5.413 3.681 38.493", "Ni 5.702 1.501 41.604", "Ni 5.645 5.414 43.167", "Ni 7.077 2.988 43.218", "Ni 7.123 6.811 41.546", "Si 4.842 7.041 41.595", "Si 7.313 0.703 43.198", "Si 0.212 5.178 43.202", "Si 5.453 3.766 41.587", "Si 5.757 5.413 37.058", "Si 7.679 1.916 30.875", "Si 1.922 5.754 32.279", "Si 1.927 0.042 33.577", "Si 3.866 3.857 34.947", "Si 3.494 5.755 36.365", "Si 0.021 5.770 30.871", "Si 1.927 1.921 32.189", "Si 1.912 3.784 33.616", "Si 3.821 7.676 34.983", "Si 4.127 1.934 36.328", "Ni 1.861 5.361 38.063", "Ni 1.791 1.555 40.013", "Ni 3.217 6.843 39.952", "Ni 3.299 2.863 38.418", "Si 1.058 3.274 38.496", "Si 3.416 4.592 39.878", "Si 4.119 1.342 39.936", "Si 1.563 7.531 38.493", "Ni 1.852 5.351 41.604", "Ni 1.795 1.564 43.167", "Ni 3.227 6.838 43.218", "Ni 3.274 2.961 41.546", "Si 0.992 3.191 41.595", "Si 3.464 4.552 43.198", "Si 4.061 1.329 43.202", "Si 1.604 7.615 41.587", "Si 1.907 1.563 37.058", "Ni 1.836 5.368 44.813", "Ni 1.794 1.559 46.457", "Ni 3.224 6.838 46.417", "Ni 3.272 2.939 44.824", "Si 1.011 3.174 44.820", "Si 3.465 4.565 46.432", "Si 4.068 1.321 46.430", "Si 1.603 7.654 44.816", "Ni 1.843 5.353 48.039", "Ni 1.795 1.554 49.633", "Ni 3.222 6.834 49.646", "Ni 3.274 2.944 48.051", "Si 0.991 3.185 48.040", "Si 3.461 4.565 49.681", "Si 4.069 1.315 49.676", "Si 1.602 7.620 48.042", "Ni 1.846 5.352 51.273", "Ni 1.801 1.547 52.890", "Ni 3.231 6.826 52.890", "Ni 3.276 2.932 51.273", "Si 1.002 3.167 51.273", "Si 3.466 4.553 52.890", "Si 4.075 1.312 52.890", "Si 1.611 7.626 51.273", "Ni 5.685 1.518 44.813", "Ni 5.644 5.409 46.457", "Ni 7.074 2.988 46.417", "Ni 7.122 6.789 44.824", "Si 4.860 7.024 44.820", "Si 7.315 0.715 46.432", "Si 0.219 5.170 46.430", "Si 5.453 3.804 44.816", "Ni 5.693 1.503 48.039", "Ni 5.645 5.404 49.633", "Ni 7.072 2.984 49.646", "Ni 7.124 6.794 48.051", "Si 4.840 7.035 48.040", "Si 7.311 0.716 49.681", "Si 0.220 5.164 49.676", "Si 5.452 3.770 48.042", "Ni 5.695 1.502 51.273", "Ni 5.651 5.397 52.890", "Ni 7.080 2.977 52.890", "Ni 7.125 6.782 51.273", "Si 4.851 7.017 51.273", "Si 7.315 0.703 52.890", "Si 0.225 5.162 52.890", "Si 5.460 3.776 51.273"], "doped": ["Si 3.556 3.858 7.595", "Si 3.904 5.784 8.878", "Si 5.826 1.930 10.239", "Si 5.791 3.855 11.600", "Si 0.017 0.002 12.962", "Si 0.021 1.926 14.323", "Si 1.946 5.773 15.687", "Si 1.947 -0.001 17.049", "Si 3.557 0.009 7.592", "Si 3.905 1.933 8.879", "Si 5.825 5.780 10.239", "Si 5.791 0.005 11.600", "Si 0.017 3.852 12.962", "Si 0.021 5.776 14.324", "Si 1.946 1.924 15.686", "Si 1.947 3.847 17.049", "Si 7.407 3.858 7.592", "Si 0.055 5.782 8.879", "Si 1.976 1.930 10.239", "Si 1.941 3.854 11.600", "Si 3.867 0.002 12.962", "Si 3.870 1.926 14.324", "Si 5.796 5.773 15.687", "Si 5.797 -0.002 17.049", "Si 7.406 0.008 7.594", "Si 0.055 1.934 8.878", "Si 1.976 5.780 10.239", "Si 1.941 0.005 11.600", "Si 3.867 3.852 12.962", "Si 3.870 5.776 14.325", "Si 5.796 1.924 15.686", "Si 5.797 3.847 17.049", "H 2.082 3.857 7.397", "H 4.118 3.859 6.220", "H 2.084 0.009 7.386", "H 4.127 0.008 6.220", "H 0.279 3.859 6.221", "H 5.935 3.858 7.384", "H 5.932 0.008 7.395", "H 0.270 0.008 6.220", "Si 3.873 3.844 18.410", "Si 3.874 5.769 19.771", "Si 5.799 1.917 21.139", "Si 5.799 3.844 22.499", "Si 0.028 -0.015 23.858", "Si 0.026 1.913 25.210", "Si 1.952 5.759 26.601", "Si 1.948 0.000 27.948", "Si 3.885 3.812 29.294", "Si 3.873 -0.004 18.410", "Si 3.875 1.920 19.774", "Si 5.798 5.767 21.134", "Si 5.799 -0.011 22.499", "Si 0.027 3.842 23.858", "Si 0.032 5.763 25.227", "Si 1.945 1.911 26.573", "Si 1.948 3.819 27.951", "Si 3.880 0.003 29.296", "Si 0.023 3.845 18.412", "Si 0.025 5.769 19.774", "Si 1.951 1.917 21.137", "Si 1.953 3.842 22.499", "Si 3.876 -0.013 23.865", "Si 3.880 1.913 25.225", "Si 5.806 5.761 26.588", "Si 5.812 7.686 27.949", "Si 0.029 3.828 29.329", "Si 0.023 -0.004 18.412", "Si 0.024 1.920 19.776", "Si 1.952 5.767 21.135", "Si 1.953 -0.010 22.498", "Si 3.877 3.840 23.865", "Si 3.876 5.762 25.232", "Si 5.811 1.910 26.583", "Si 5.814 3.833 27.946", "Si 0.031 -0.014 29.325", "Si 3.860 5.755 30.607", "Si 5.807 1.895 32.119", "Si 5.767 3.910 33.397", "Si 0.081 -0.233 34.648", "Bi 7.218 1.906 36.123", "Si 3.906 1.908 30.693", "Si 5.762 5.756 31.962", "Si 5.769 7.589 33.422", "Si 7.746 4.063 34.668", "Si 0.309 5.777 36.279", "Ni 5.546 1.499 38.172", "Ni 5.646 5.415 40.028", "Ni 7.073 2.998 39.928", "Ni 7.121 6.702 38.381", "Si 4.863 7.077 38.468", "Si 7.221 0.740 39.858", "Si 0.269 5.221 39.923", "Si 5.427 3.725 38.495", "Ni 5.693 1.503 41.601", "Ni 5.636 5.416 43.159", "Ni 7.068 2.992 43.223", "Ni 7.112 6.822 41.549", "Si 4.820 7.042 41.591", "Si 7.304 0.708 43.201", "Si 0.210 5.185 43.203", "Si 5.450 3.763 41.587", "Si 5.771 5.403 36.981", "Si 7.712 1.904 30.703", "Si 1.997 5.749 32.040", "Si 2.027 -0.001 33.385", "Si 3.888 3.856 34.846", "Si 3.522 5.748 36.269", "Si 0.046 5.758 30.689", "Si 1.963 1.906 32.021", "Si 2.008 3.809 33.402", "Si 3.872 7.656 34.872", "Si 4.040 1.916 36.254", "Ni 1.890 5.399 37.983", "Ni 1.763 1.570 40.008", "Ni 3.191 6.835 39.941", "Ni 3.326 2.886 38.422", "Si 1.112 3.344 38.530", "Si 3.421 4.600 39.889", "Si 4.074 1.326 39.970", "Si 1.519 7.532 38.507", "Ni 1.841 5.358 41.593", "Ni 1.788 1.566 43.162", "Ni 3.213 6.842 43.224", "Ni 3.263 2.964 41.547", "Si 0.975 3.199 41.594", "Si 3.450 4.561 43.197", "Si 4.058 1.329 43.201", "Si 1.587 7.619 41.586", "Si 1.935 1.580 37.129", "Ni 1.828 5.370 44.829", "Ni 1.789 1.563 46.457", "Ni 3.220 6.840 46.421", "Ni 3.267 2.941 44.817", "Si 1.006 3.178 44.818", "Si 3.461 4.563 46.432", "Si 4.061 1.323 46.432", "Si 1.595 7.657 44.818", "Ni 1.839 5.354 48.037", "Ni 1.793 1.556 49.634", "Ni 3.221 6.836 49.646", "Ni 3.270 2.946 48.054", "Si 0.984 3.186 48.040", "Si 3.459 4.567 49.682", "Si 4.069 1.316 49.676", "Si 1.599 7.623 48.043", "Ni 1.846 5.352 51.273", "Ni 1.801 1.547 52.890", "Ni 3.231 6.826 52.890", "Ni 3.276 2.932 51.273", "Si 1.002 3.167 51.273", "Si 3.466 4.553 52.890", "Si 4.075 1.312 52.890", "Si 1.611 7.626 51.273", "Ni 5.677 1.521 44.819", "Ni 5.637 5.412 46.459", "Ni 7.069 2.990 46.414", "Ni 7.114 6.790 44.823", "Si 4.852 7.025 44.819", "Si 7.310 0.715 46.432", "Si 0.209 5.171 46.435", "Si 5.446 3.811 44.813", "Ni 5.690 1.505 48.036", "Ni 5.643 5.404 49.633", "Ni 7.070 2.986 49.649", "Ni 7.120 6.797 48.056", "Si 4.836 7.037 48.041", "Si 7.308 0.719 49.683", "Si 0.220 5.165 49.677", "Si 5.448 3.771 48.043", "Ni 5.695 1.502 51.273", "Ni 5.651 5.397 52.890", "Ni 7.080 2.977 52.890", "Ni 7.125 6.782 51.273", "Si 4.851 7.017 51.273", "Si 7.315 0.703 52.890", "Si 0.225 5.162 52.890", "Si 5.460 3.776 51.273"]}, "notes_on_the_results": {"warnings": ["On some of the other sites r²SCAN's Fermi level reaches a band edge, which limits their shifts."]}, "run_times": ["r²SCAN relaxation in our DFT code, 26 runs (178 to 356 atoms): 211 to 482 s each on 16 vCPUs (AMD EPYC, Intel Xeon).", "search of the dopant's sites with the learned potential PET-MAD (178 atoms): 605 s on 16 vCPUs (AMD EPYC).", "r²SCAN single point in our DFT code, 24 runs (2 to 178 atoms): 3 to 641 s each on 16 vCPUs (AMD EPYC).", "HSE06 single point in our DFT code, 5 runs (178 atoms): 635 to 877 s each on 60 vCPUs (Intel Xeon).", "HSE06 single point in our DFT code, 5 runs (178 atoms): 417 to 575 s each on 32 vCPUs (AMD EPYC).", "r²SCAN relaxation in our DFT code, 3 runs (356 atoms): 380 to 565 s each on 32 vCPUs (AMD EPYC).", "r²SCAN single point in our DFT code, 4 runs (356 atoms): 265 to 442 s each on 32 vCPUs (AMD EPYC).", "r²SCAN band edges of a bulk crystal in our DFT code, 2 runs (2 atoms): 5 s each on 16 vCPUs (AMD EPYC).", "HSE06 band edges of a bulk crystal in our DFT code (2 atoms): 7 s on 16 vCPUs (AMD EPYC)."]}